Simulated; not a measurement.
{"formula": "Ac2(CN2)NI", "space_group": "Cmmm", "property": "relaxed structure and formation energy", "method": {"name": "r²SCAN", "program": "dft", "known_error": "On compounds other than oxides and halides in our tests, it missed measured formation enthalpies by 0.06 eV per atom and volumes by 1.6% on average."}, "notes": ["A learned potential took the relaxation's first steps, and DFT finished it. No distortion of lower symmetry was looked for, except any that an order of spins or orbitals brings, so the crystal may be unstable against one.", "The values with spin–orbit coupling rest on a further run, with no atom moved. All the others leave it out.", "The hull is built from a list of measured and predicted phases of these elements, in the same method. Most of those were relaxed by a learned potential and then loosely by DFT, which in a few left the potential's cell as it was.", "A label such as Ac1 counts that element's sites, in the structure's order.", "Our list of phases has no other structure of this formula, so none was compared.", "Actinium has no stable isotope, so this crystal is radioactive.", "The gap in r²SCAN is typically 20 to 30% too narrow, by our tests."], "values": {"formation_energy_eV_per_atom": -1.341, "energy_above_hull_meV_per_atom": 0, "cohesive_energy_eV_per_atom": 5.67, "band_gap_eV": 1.74, "gap_is_direct": false, "least_direct_gap_eV": 2.42, "density_g_per_cm3": 6.94, "volume_Å3_per_atom": 21.7, "magnetic_order": "none", "formation_energy_with_spin_orbit_eV_per_atom": -1.333, "band_gap_with_spin_orbit_eV": 1.72, "least_direct_gap_with_spin_orbit_eV": 2.4, "dimensions_of_bonding": 3, "is_polar": false, "nearest_neighbours_Å": {"C–N": 1.23, "Ac–N": 2.45, "Ac–I": 3.39}, "neighbours": {"Ac1": "4 N (2 at 2.45 and 2 at 2.80 Å, the nearest two 116° apart) and 4 I at 3.58 Å", "Ac2": "6 N (2 at 2.48 and 4 at 2.83 Å, the nearest two 76° apart) and 1 I at 3.39 Å", "C": "2 N at 1.23 Å (180° apart)", "N1": "4 Ac (2 at 2.45 and 2 at 2.48 Å)", "N2": "1 C at 1.23 Å and 3 Ac (1 at 2.80 and 2 at 2.83 Å)", "I": "5 Ac (1 at 3.39 and 4 at 3.58 Å)"}, "shortest_distances_of_other_pairs_Å": {"Ac–C": 3.6, "Ac–Ac": 3.91}, "lowest_mixture_of_other_formulas": [{"formula": "Ac2(CN2)3", "space_group": "C2/m", "share_of_atoms": 0.524, "formation_energy_eV_per_atom": -0.928, "structure_is_by_analogy": true}, {"formula": "Ac2NI3", "space_group": "P-1", "share_of_atoms": 0.286, "formation_energy_eV_per_atom": -1.841, "structure_is_by_analogy": true}, {"formula": "AcN", "space_group": "P6_3mc", "share_of_atoms": 0.191, "formation_energy_eV_per_atom": -1.291, "structure_is_from": "the Materials Project"}], "energy_above_that_mixture_meV_per_atom": -83}, "structure": {"cell": {"a": 10.151, "b": 14.368, "c": 4.165}, "sites": [["Ac", "4g", 0.2213, 0, 0], ["Ac", "4j", 0, 0.3641, 0.5], ["C", "4e", 0.25, 0.25, 0], ["N", "4h", 0.3488, 0, 0.5], ["N", "8p", 0.1776, 0.319, 0], ["I", "4j", 0, 0.1283, 0.5]], "relaxed_in": "r²SCAN", "before_relaxation": {"source": "a guess, made by putting other elements into a structure that a learned potential had relaxed, and scaling its cell", "space_group": "Cmmm", "cell": {"a": 10.167, "b": 14.345, "c": 4.125}, "sites": [["Ac", "4g", 0.2251, 0, 0], ["Ac", "4j", 0, 0.3668, 0.5], ["C", "4e", 0.25, 0.25, 0], ["N", "4h", 0.3505, 0, 0.5], ["N", "8p", 0.1752, 0.3212, 0], ["I", "4j", 0, 0.1284, 0.5]]}}, "notes_on_the_results": {"notes": ["Through its 4 N and 4 I, Ac1 shares faces with 3 Ac, edges with 6 Ac, and corners with 4 Ac. Through its 6 N and 1 I, Ac2 shares edges with 7 Ac, and corners with 4 Ac. That count leaves out C.", "The formation energy is relative to fcc Ac, graphite, N₂ molecules and solid I₂.", "No moments survive from a start with parallel spins.", "The band gap is indirect, from the zone-boundary point k = (0, 0, 0.5) to the zone-boundary point k = (0, 1, 0). The least direct gap lies at a point near k = (0, 0, 0.36). Here k is in the reciprocal axes of the conventional cell."]}, "run_times": {"relaxation_and_ground_state": ["The learned potential PET-MAD, first guess at the structure, which DFT may not use (14 atoms): 12 s on 4 vCPUs (AMD EPYC).", "r²SCAN single point, 3 runs (14 atoms): from 15 s (24 k-points) to 72 s (40 k-points, spin-polarised) on 4 vCPUs (Intel Xeon), summing to 2.2 min.", "r²SCAN relaxation (14 atoms, 40 k-points, 7 steps): 2.1 min on 4 vCPUs (Intel Xeon).", "r²SCAN single point with band energies (14 atoms, 32 k-points, bands at 57 k-points): 21 s on 16 vCPUs (AMD EPYC).", "r²SCAN single point with band energies (14 atoms, 32 k-points, bands at 37 k-points): 41 s on 4 vCPUs (Intel Xeon).", "r²SCAN+SOC single point with band energies (14 atoms, 24 k-points, bands at 12 k-points): 58 s on 16 vCPUs (Intel Xeon).", "Together these used 42 vCPU-minutes."]}}